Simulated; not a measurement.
{"formula": "BaGa2As2O7", "space_group": "R32", "property": "second-order optical susceptibility", "method": {"name": "r²SCAN perturbation theory to third order, for the electrons at low frequency with the ions held", "program": "The DFT code, with our own scripts for the figures over directions", "known_error": "In our tests on 17 crystals with gaps over 1.5 eV in r²SCAN, a main entry was typically 15% from the one measured with infrared light and at worst 3 times it, in NaNO₂, and small entries were far rougher."}, "notes": ["The response has local fields but no excitons, and keeps r²SCAN's own gap, which is about 4.5 eV on its k-mesh, though a mesh can miss the band edges.", "d is half of χ⁽²⁾, in Voigt's notation with x along a and z along c. Symmetry, and Kleinman's at low frequency, gives the entries that aren't listed, and all change sign in the inverted crystal.", "A powder's d is Kurtz and Perry's root mean square over orientations, which ignores phase matching. The largest d is a size, without its sign.", "Miller's ratio is the powder's d over the cube of the mean linear susceptibility.", "The remaining notes are on the crystal's structure and ground state.", "The gap in r²SCAN is typically 20 to 30% too narrow, by our tests."], "values": {"powder_d_pm_per_V": 1.54, "largest_d_with_pump_and_harmonic_polarised_alike_pm_per_V": 2.24, "light_polarised_for_that_d": "along a", "d_pm_per_V": {"d11": -2.24}, "refractive_indices_for_light_polarised": {"across c": 1.774, "along c": 1.684}, "miller_ratio_pm_per_V": 0.181}, "structure": {"cell": {"a": 5.357, "c": 25.048}, "sites": [["Ba", "3a", 0, 0, 0], ["Ga", "6c", 0, 0, 0.4296], ["As", "6c", 0, 0, 0.2302], ["O", "3b", 0, 0, 0.5], ["O", "18f", 0.019, 0.5953, 0.9336]], "relaxed_in": "r²SCAN", "starting_structure": "a calculated one, made by putting other elements into a structure from the Materials Project or the Crystallography Open Database and relaxing it with the learned potential PET-OMat"}, "ground_state": {"method": "r²SCAN", "program": "dft", "energy_above_hull_meV_per_atom": 0, "magnetic_order": "none"}, "run_times": {"this_property": ["r²SCAN DFPT Raman tensors and χ⁽²⁾ with their ground state (12 atoms, 3×3×3 k-mesh, 4×4×4 k-mesh for the density and further k-points of its own for the field's response): 33 s on 16 vCPUs (AMD EPYC)."]}}